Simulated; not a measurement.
{"formula": "TmZn2", "space_group": "Imma", "property": "plasma frequency and Fermi velocity", "method": {"name": "r²SCAN", "program": "Our DFT code and BoltzTraP2 26.3.1", "known_error": "In our tests on 28 metals, its plasma frequencies missed the measured ones by 13% in the median and were mostly too high, most of all in the magnets Fe and FeSn, at 1.7 and 2.6 times the measured."}, "notes": ["BoltzTraP2 interpolated the bands from 712 irreducible k-points. The sums over the Fermi surface are at 300 K, without spin–orbit coupling. The plasma frequency is Drude's, unscreened. All electrons are taken to have one mean free path λ, which isn't calculated. Correlations that make electrons heavier are left out.", "The remaining notes are on the crystal's structure and ground state.", "Tm is calculated as trivalent, with its 4f electrons held in the core, so their moment and levels are left out. Its PAW file is pslibrary's, regenerated with an added f projector that was set by agreement with VASP."], "caution": "The crystal's structure or ground state is in some doubt; see the notes after the results.", "values": {"plasma_frequency_eV": 4.48, "rms_fermi_velocity_1e5_m_per_s": 5.67, "resistivity_times_mean_free_path_1e-16_ohm_m2": 14.7, "lowest_plasma_frequency_eV": 3.84, "highest_plasma_frequency_eV": 5.14, "resistivity_times_mean_free_path_along_best_axis_1e-16_ohm_m2": 12.5, "resistivity_times_mean_free_path_along_worst_axis_1e-16_ohm_m2": 19.1}, "structure": {"cell": {"a": 4.375, "b": 6.907, "c": 7.481}, "sites": [["Tm", "4e", 0, 0.25, 0.0269], ["Zn", "8h", 0, 0.0403, 0.666]], "relaxed_in": "r²SCAN", "starting_structure": "a measured one from the Crystallography Open Database"}, "ground_state": {"method": "r²SCAN", "program": "our DFT code", "energy_above_hull_meV_per_atom": 0, "magnetic_order_without_4f_moments": "none"}, "notes_on_the_results": {"notes": ["The plasma frequency is 5.14 eV along a, 4.37 along b and 3.84 along c, with a root mean square of 4.48. On their own k-mesh, these sums have 0.45 states per eV and atom at the Fermi level.", "The resistivity times λ is 12.5 × 10⁻¹⁶ Ω m² along a, 14.0 along b and 19.1 along c, with a harmonic mean of 14.7.", "The remaining notes are on the crystal's structure and ground state.", "Learned potentials relaxed some other structures of this formula and put them higher, and DFT didn't calculate them, so one may still be lower."]}, "run_times": {"this_property": ["Our DFT code, r²SCAN single point with band energies (6 atoms, 384 k-points, bands at 120 k-points): 16 s on 4 vCPUs (AMD EPYC).", "Our DFT code, r²SCAN single point with band energies, 4 runs (6 atoms, 384 k-points): from 8 s (bands at 320 k-points) to 12 s (bands at 712 k-points) on 16 vCPUs (AMD EPYC), summing to 39 s.", "BoltzTraP2, band interpolation and Boltzmann transport, 3 runs (6 atoms, 5 bands): from 10 s (712 irreducible k-points) to 11 s (317 irreducible k-points) on 4 vCPUs (AMD EPYC), summing to 32 s.", "Together these used 14 vCPU-minutes."]}}